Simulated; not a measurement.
{"material": "amorphous SiO₂/largely crystalline HfO₂ with an oxide layer of 50% Nb and 50% Zr, at 10.9×10¹⁴ cations/cm²", "family": "thinner and thicker dipole layers between amorphous silica and largely crystalline hafnia", "design": {"dopant": "Zr", "codopant": "Nb", "share": 50, "cations": 12}, "added_cations_1e14_per_cm2": {"Nb": 5.44, "Zr": 5.44}, "method": "Learned potentials made this structure. NEP89 quenched the two films, and PET-MAD relaxed them, and then, with every mass set to 25 u, melted the middle of the stack at 5000 K, held it at 3200 K for 4.5 ps, cooled it to 1400 K in 9 ps and then to 100 K, and relaxed it. r²SCAN at 500 eV (PAW, Γ point, dipole correction) then relaxed it for up to 12 steps, towards 0.12 eV/Å. Atoms tagged 0 stayed where the potentials put them, and those tagged 2 moved as one body. The undoped stacks' and crystalline oxides' values were calculated beforehand in the DFT code, with the same PAW files. A threshold shift is the vacuum step of a blank, which is the same stack with a layer of HfO₂, less this stack's. The blank's layer has as many cations as this one. What HSE06 adds to the blank is taken from a blank with eight. No cell was tested for whether bonds still join the silica to the hafnia.", "check_against_measurements": "At this dose the method failed its check. With La, Al and Y, mean shifts from the blank were 0.37 V off, where predicting no shift gives 0.29, though the three came out in the measured order. From the stack with no layer, which wasn't the check's zero, they were 0.20 V off. The measured values were interpolated or scaled from other doses, and the other elements and quantities are unchecked at this one. No measured shift was compared for Nb. No measured shift was compared for Zr.", "limits": "There is no silicon channel, gate metal or fixed charge, and the layer was put at the interface by hand. The potentials have no explicit long-range electrostatics. PET-MAD's energies favour large dipoles more than r²SCAN's do, so it probably exaggerates differences between layers. The slab's free faces can set its gap. The melt's height is fixed by an assumed volume for each oxide, which the added thickness mostly repeats.", "note": "This is one small glass. Its step scatters from glass to glass by 0.6 to 1.2 V, depending on the layer, so only the mean of many is a prediction. A state's shares are as the DFT code divides it among the atoms, and another division would give other shares.", "zero_of_the_shifts": "The blank only adds HfO₂ to HfO₂, which should shift nothing, yet its vacuum step lies 0.41 ± 0.05 V from that of the stack with no layer, for an unknown cause. So the zero of these shifts is unsure by about that much, and those from the blank were mostly more negative than the measured ones. This layer's mean shift is negative from the blank and positive from the stack with no layer, so the calculation doesn't show which way it moves a threshold.", "threshold_shift_of_all_cells_V": {"mean": -0.252, "standard_error": 0.07, "cells": 127, "mean_from_the_stack_with_no_layer": 0.148}, "r2SCAN": {"vacuum_step_hafnia_less_silica_eV": -1.912, "slab_gap_eV": 3.297, "highest_filled_state_shares": {"O": 0.94, "Si": 0.0, "Hf": 0.06, "Zr": 0.0, "Nb": 0.0}, "lowest_empty_state_shares": {"O": 0.3, "Si": 0.0, "Hf": 0.01, "Zr": 0.04, "Nb": 0.65}, "threshold_shift_V": 0.363, "largest_force_left_eV_per_angstrom": 0.1, "dopants": {"Nb": {"effective_coordination_number": 4.71, "oxygen_bond_angstrom": 1.926, "share_of_its_oxygens_on_Si": 0.08, "share_of_its_oxygens_on_Hf": 0.36}, "Zr": {"effective_coordination_number": 5.37, "oxygen_bond_angstrom": 2.091, "share_of_its_oxygens_on_Si": 0.1, "share_of_its_oxygens_on_Hf": 0.45}}, "Si_O_Si_bridges": 47, "oxygens_on_one_Si": 3, "O_O_bonds": 0}, "structure_from_the_learned_potentials": {"cell_angstrom": [10.5, 10.5, 31.0], "elements": "O Si O Si O O O Si O O Si Si O O Si Si O Si O Si O O O O O O Si O O Si Si O Si O O O O O O O O O Si O Si Si Si Si O O O O O O O O Si Si O O O O Si Si O O Si O O O O Si O O Hf O Hf O O O O O O O Hf Hf O Hf O O O O O O O O O O O Hf O Hf O O O Hf Hf O Hf O Hf O O O O Hf O O O O O Hf Hf Hf O Hf O Hf O O O O O Hf Hf O Hf Hf Hf O Hf O Hf O O O O Zr O Zr O Nb O O O O Nb O O Nb Nb O O Zr O O O O O Zr O Zr O O O Zr O O Nb Nb O O O", "tags": "100110101110011100010110001110011100100000011001011110001000101100111110121121111111111222122111222222212111222122212121222111112221211222211122111111111111111111111111111111111111111", "positions_angstrom": [[6.543, 1.173, 12.265], [8.084, 5.656, 6.6], [2.458, 1.23, 7.796], [0.76, 1.626, 11.798], [4.141, 6.103, 9.906], [4.621, 7.228, 5.505], [2.618, 3.106, 9.826], [8.967, 0.831, 7.184], [4.076, 7.22, 12.303], [5.473, 8.391, 10.485], [3.142, 3.332, 11.351], [7.81, 8.662, 6.801], [7.625, 8.585, 8.434], [8.32, 6.646, 10.637], [3.231, 6.331, 11.228], [6.569, 9.176, 9.57], [8.011, 5.58, 8.228], [2.859, 3.557, 5.767], [8.404, 7.239, 6.273], [8.537, 6.511, 12.261], [5.014, 1.647, 7.242], [0.89, 8.763, 13.755], [9.962, 2.57, 11.895], [6.356, 9.006, 6.169], [0.539, 3.223, 7.964], [4.599, 8.04, 7.968], [6.189, 2.438, 11.315], [9.342, 5.1, 12.459], [6.144, 9.136, 12.852], [5.016, 5.669, 5.919], [3.93, 6.607, 8.394], [7.863, 4.231, 14.472], [1.244, 7.384, 9.239], [2.879, 4.864, 11.82], [9.648, 1.973, 6.235], [4.716, 5.544, 7.497], [0.958, 1.004, 10.311], [10.43, 6.488, 8.952], [6.643, 5.344, 5.835], [5.637, 10.237, 8.758], [2.336, 6.854, 8.152], [2.965, 3.714, 7.378], [6.07, 1.26, 8.39], [9.368, 4.3, 10.015], [4.824, 8.666, 11.976], [10.417, 3.417, 6.446], [4.815, 8.59, 6.439], [10.06, 9.281, 12.701], [9.85, 0.458, 8.478], [10.141, 9.447, 11.05], [7.511, 9.903, 10.681], [2.172, 2.342, 12.254], [1.866, 7.088, 10.732], [3.967, 4.629, 5.172], [7.546, 1.38, 7.742], [0.984, 8.976, 9.044], [7.256, 10.206, 12.274], [3.644, 0.997, 6.654], [3.87, 9.921, 6.224], [9.304, 4.615, 6.215], [4.698, 3.001, 11.672], [1.226, 3.705, 5.463], [9.043, 5.79, 9.449], [9.006, 3.82, 11.52], [8.76, 9.914, 6.396], [3.258, 1.998, 5.407], [0.162, 10.207, 9.697], [3.685, 9.797, 12.195], [6.076, 2.149, 9.726], [2.834, 3.308, 15.762], [0.669, 0.398, 12.867], [2.073, 2.758, 8.33], [10.291, 3.164, 15.408], [3.168, 9.153, 24.006], [6.556, 6.124, 18.389], [8.35, 7.802, 22.084], [1.416, 8.039, 24.292], [1.558, 7.797, 22.037], [8.661, 10.329, 18.588], [5.083, 7.448, 18.051], [10.435, 5.366, 19.848], [1.36, 5.228, 21.987], [1.214, 0.026, 21.535], [3.067, 2.538, 20.152], [3.151, 1.141, 21.635], [3.21, 6.352, 21.773], [4.866, 7.778, 22.205], [10.167, 0.126, 25.395], [8.415, 4.223, 25.821], [4.914, 4.223, 25.828], [1.737, 4.964, 17.784], [8.418, 1.417, 25.77], [1.419, 9.477, 25.818], [3.413, 7.608, 20.125], [10.291, 2.276, 20.07], [4.953, 2.535, 22.042], [10.166, 9.153, 24.005], [8.415, 9.475, 25.82], [4.916, 6.666, 25.771], [3.168, 5.373, 25.397], [10.163, 1.376, 23.81], [3.168, 0.122, 25.397], [1.413, 6.667, 25.764], [8.333, 2.358, 22.186], [1.412, 1.419, 25.767], [10.041, 1.204, 21.822], [10.122, 6.49, 21.697], [6.451, 10.17, 19.836], [6.667, 0.124, 25.397], [3.169, 3.903, 24.006], [8.415, 2.788, 24.295], [8.529, 10.46, 21.364], [6.662, 3.904, 24.007], [3.168, 1.376, 23.815], [4.917, 9.474, 25.824], [3.265, 6.318, 18.34], [6.661, 6.627, 23.815], [10.137, 8.123, 20.272], [6.664, 9.155, 24.005], [1.378, 2.537, 22.145], [10.166, 6.625, 23.81], [8.415, 8.039, 24.294], [6.665, 5.372, 25.399], [1.612, 8.906, 20.207], [8.597, 5.28, 21.926], [8.253, 8.893, 20.069], [4.993, 0.011, 21.955], [4.945, 9.004, 20.587], [1.419, 4.225, 25.82], [3.168, 6.626, 23.813], [4.92, 1.417, 25.773], [6.21, 2.213, 19.742], [8.418, 6.664, 25.764], [4.927, 3.834, 20.218], [6.87, 6.185, 21.746], [10.167, 3.901, 24.005], [4.916, 8.036, 24.296], [1.418, 2.787, 24.293], [10.167, 5.373, 25.394], [4.371, 1.677, 17.361], [6.64, 1.249, 21.546], [4.96, 5.214, 21.779], [4.915, 2.786, 24.297], [6.665, 1.378, 23.813], [9.376, 7.745, 12.817], [0.909, 10.341, 18.731], [3.295, 10.177, 20.167], [2.551, 10.406, 13.796], [8.524, 7.124, 18.475], [4.725, 8.588, 16.317], [4.301, 1.246, 14.452], [1.204, 4.134, 16.096], [7.412, 3.475, 11.572], [3.026, 5.06, 20.126], [5.866, 7.163, 15.393], [1.31, 5.643, 14.85], [10.301, 6.455, 18.244], [3.248, 8.771, 14.787], [1.452, 7.369, 18.736], [4.682, 2.551, 15.624], [10.104, 1.254, 18.491], [9.843, 5.03, 17.071], [8.572, 2.098, 17.636], [1.393, 3.858, 20.511], [6.737, 4.96, 20.005], [0.916, 2.212, 17.59], [8.665, 10.151, 13.08], [6.608, 7.584, 20.179], [7.153, 5.254, 16.666], [2.557, 0.664, 17.47], [3.359, 9.418, 17.568], [8.438, 3.654, 16.221], [6.542, 2.422, 16.269], [7.096, 6.327, 13.028], [3.069, 6.95, 16.411], [6.702, 0.98, 17.956], [6.109, 9.995, 16.86], [0.337, 7.616, 16.478], [6.476, 5.542, 14.664], [1.62, 7.475, 15.217], [4.814, 4.891, 18.369], [5.1, 4.283, 14.685], [1.984, 0.503, 15.653]]}, "structure_after_r2SCAN": {"cell_angstrom": [10.5, 10.5, 31.0], "elements": "O Si O Si O O O Si O O Si Si O O Si Si O Si O Si O O O O O O Si O O Si Si O Si O O O O O O O O O Si O Si Si Si Si O O O O O O O O Si Si O O O O Si Si O O Si O O O O Si O O Hf O Hf O O O O O O O Hf Hf O Hf O O O O O O O O O O O Hf O Hf O O O Hf Hf O Hf O Hf O O O O Hf O O O O O Hf Hf Hf O Hf O Hf O O O O O Hf Hf O Hf Hf Hf O Hf O Hf O O O O Zr O Zr O Nb O O O O Nb O O Nb Nb O O Zr O O O O O Zr O Zr O O O Zr O O Nb Nb O O O", "tags": "100110101110011100010110001110011100100000011001011110001000101100111110121121111111111222122111222222212111222122212121222111112221211222211122111111111111111111111111111111111111111", "positions_angstrom": [[6.486, 1.237, 12.255], [8.084, 5.656, 6.6], [2.458, 1.23, 7.796], [0.658, 1.681, 11.764], [4.126, 6.092, 9.906], [4.621, 7.228, 5.505], [2.584, 3.122, 9.824], [8.967, 0.831, 7.184], [4.051, 7.225, 12.287], [5.467, 8.367, 10.466], [3.082, 3.35, 11.347], [7.81, 8.662, 6.801], [7.625, 8.585, 8.434], [8.269, 6.684, 10.586], [3.207, 6.334, 11.215], [6.558, 9.169, 9.558], [8.011, 5.58, 8.228], [2.859, 3.557, 5.767], [8.404, 7.239, 6.273], [8.388, 6.558, 12.212], [5.014, 1.647, 7.242], [0.76, 8.793, 13.578], [9.865, 2.619, 11.877], [6.356, 9.006, 6.169], [0.539, 3.223, 7.964], [4.599, 8.04, 7.968], [6.124, 2.478, 11.282], [9.194, 5.155, 12.469], [6.028, 9.21, 12.834], [5.016, 5.669, 5.919], [3.93, 6.607, 8.394], [7.452, 4.188, 14.19], [1.242, 7.386, 9.229], [2.829, 4.881, 11.819], [9.648, 1.973, 6.235], [4.716, 5.544, 7.497], [0.918, 1.017, 10.307], [10.43, 6.488, 8.952], [6.643, 5.344, 5.835], [5.637, 10.237, 8.758], [2.336, 6.854, 8.152], [2.965, 3.714, 7.378], [6.07, 1.26, 8.39], [9.375, 4.349, 10.03], [4.761, 8.683, 11.917], [10.417, 3.417, 6.446], [4.815, 8.59, 6.439], [9.917, 9.315, 12.63], [9.85, 0.458, 8.478], [10.044, 9.457, 10.994], [7.45, 9.93, 10.684], [2.08, 2.374, 12.232], [1.851, 7.1, 10.728], [3.967, 4.629, 5.172], [7.546, 1.38, 7.742], [0.984, 8.976, 9.044], [7.156, 10.257, 12.259], [3.644, 0.997, 6.654], [3.87, 9.921, 6.224], [9.304, 4.615, 6.215], [4.633, 3.02, 11.654], [1.226, 3.705, 5.463], [9.035, 5.817, 9.438], [8.92, 3.875, 11.506], [8.76, 9.914, 6.396], [3.258, 1.998, 5.407], [0.149, 10.208, 9.679], [3.588, 9.791, 12.056], [6.021, 2.16, 9.708], [2.565, 3.308, 15.644], [0.53, 0.46, 12.82], [2.073, 2.758, 8.33], [10.016, 3.22, 15.09], [2.79, 9.305, 23.698], [6.218, 6.195, 18.079], [7.977, 7.949, 21.798], [1.037, 8.191, 23.983], [1.188, 7.934, 21.754], [8.386, 10.412, 18.386], [4.739, 7.522, 17.868], [10.024, 5.448, 19.548], [0.979, 5.365, 21.65], [0.805, 0.156, 21.22], [2.684, 2.614, 19.795], [2.757, 1.277, 21.321], [2.838, 6.472, 21.487], [4.495, 7.926, 21.894], [9.788, 0.278, 25.086], [8.037, 4.376, 25.512], [4.536, 4.375, 25.519], [1.391, 4.975, 17.615], [8.039, 1.57, 25.461], [1.04, 9.63, 25.51], [3.029, 7.721, 19.845], [9.923, 2.369, 19.735], [4.556, 2.678, 21.739], [9.787, 9.306, 23.697], [8.036, 9.628, 25.512], [4.537, 6.818, 25.462], [2.789, 5.525, 25.088], [9.785, 1.528, 23.501], [2.79, 0.275, 25.089], [1.034, 6.819, 25.455], [7.956, 2.51, 21.88], [1.034, 1.571, 25.458], [9.653, 1.35, 21.517], [9.75, 6.596, 21.396], [6.096, 10.293, 19.545], [6.288, 0.276, 25.088], [2.79, 4.056, 23.697], [8.036, 2.94, 23.986], [8.122, 10.594, 21.13], [6.284, 4.056, 23.698], [2.789, 1.529, 23.506], [4.538, 9.626, 25.515], [2.921, 6.386, 18.113], [6.282, 6.779, 23.506], [9.762, 8.235, 19.993], [6.285, 9.307, 23.696], [1.004, 2.685, 21.819], [9.787, 6.778, 23.502], [8.036, 8.191, 23.986], [6.286, 5.524, 25.09], [1.228, 9.002, 19.916], [8.211, 5.429, 21.649], [7.887, 9.013, 19.841], [4.612, 0.148, 21.631], [4.564, 9.134, 20.26], [1.04, 4.377, 25.512], [2.789, 6.779, 23.504], [4.541, 1.569, 25.464], [5.881, 2.343, 19.477], [8.039, 6.817, 25.456], [4.593, 3.949, 19.945], [6.483, 6.332, 21.45], [9.789, 4.054, 23.697], [4.538, 8.188, 23.987], [1.039, 2.94, 23.984], [9.788, 5.525, 25.085], [4.186, 1.712, 17.159], [6.277, 1.365, 21.252], [4.603, 5.355, 21.502], [4.537, 2.938, 23.989], [6.286, 1.53, 23.504], [9.195, 7.8, 12.791], [0.605, 10.414, 18.41], [2.896, 10.298, 19.891], [2.426, 10.446, 13.633], [8.181, 7.192, 18.143], [4.461, 8.656, 16.132], [4.086, 1.297, 14.224], [0.908, 4.117, 15.909], [7.333, 3.534, 11.481], [2.705, 5.143, 19.879], [5.606, 7.176, 15.306], [1.098, 5.625, 14.663], [9.937, 6.518, 17.924], [3.038, 8.779, 14.604], [1.078, 7.423, 18.471], [4.4, 2.626, 15.385], [9.78, 1.306, 18.181], [9.546, 5.059, 16.764], [8.272, 2.087, 17.259], [1.024, 3.983, 20.152], [6.383, 5.082, 19.722], [0.601, 2.296, 17.283], [8.564, 10.206, 13.064], [6.264, 7.705, 19.888], [6.874, 5.247, 16.406], [2.321, 0.77, 17.309], [3.123, 9.511, 17.392], [8.158, 3.667, 15.895], [6.24, 2.508, 16.002], [6.91, 6.419, 12.904], [2.778, 6.99, 16.208], [6.34, 1.09, 17.659], [5.87, 10.051, 16.594], [0.033, 7.614, 16.187], [6.166, 5.588, 14.469], [1.375, 7.464, 14.982], [4.473, 4.962, 18.074], [4.749, 4.36, 14.475], [1.819, 0.526, 15.487]]}, "run_times": ["melt and quench of 2 cells with the learned potential PET-MAD, 64 runs (183 atoms): 2,606 to 5,944 s each on 4 vCPUs (AMD EPYC, Intel Xeon).", "r²SCAN relaxation, 127 runs (183 atoms): 111 to 763 s each on 16 vCPUs (AMD EPYC, Intel Xeon).", "HSE06 single point, 4 runs (183 atoms): 611 to 882 s each on 16 vCPUs (AMD EPYC, Intel Xeon)."]}